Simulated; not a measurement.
{"title": "A matched pair for the selective deposition of Ga₂O₃: GaMe₃, with no inhibitor, on TiN(100) and on SiO₂", "precursor": "GaMe₃ [trimethylgallium]", "series": ["Selective deposition: each precursor, with no inhibitor, on two surfaces. The first is bare TiN(100), and the second is amorphous SiO₂ with 4.1 OH per nm²"], "method": "Plane-wave PAW DFT, on periodic slabs. Learned potentials quenched any glass and proposed the poses and paths, and r²SCAN+rVV10 refined the lowest, so it gives the structures, bond lengths and charges. The other functionals' energies are single points on those structures, with hybrids only where the slab has a gap. A lower pose or path may exist, and only a few sorts of first reaction were searched.", "known_errors": "Such calculations failed our test of whether they predict a measured selectivity. A kinetic rule, which we fixed beforehand, turned their energies into a call of growth on one surface, on the other, or with no selectivity. It was right for 22 of 50 published cases (44%), where always saying “no selectivity” is right for 25. Of the 25 selective cases it got 6 and had 3 backwards, and it called 9 of the other 25 selective. Where all the functionals agreed it was right for 19 of 38. On 24 further cases it got 11, as does that same guess. This tests the slabs, the energies and that rule together, and says nothing of any one energy's accuracy. The simpler comparisons of rates that are given here weren't tested themselves, and neither they nor the methods' agreement should be read as a forecast of whether or where a film grows. Each surface is one small, ideal patch, which is taken to stay as it is. A rate is that of the most reactive site that was found, however scarce, so a face with few such sites can seem as reactive as one with many. Steps, grain boundaries, dirt, later reactions, the precursor's decomposition in the gas and the growth of nuclei are left out, so a ratio of first steps' rates isn't a film's selectivity. This method's transition states missed our check against measurements: r²SCAN+rVV10 put 18 of 19, mostly of small molecules on silicon and metals, lower against the gas than experiments do, and was off by 0.38 eV on average (76% of their mean size, or 3.7 decades in a rate at 250 °C), and rev-vdW-DF2 by 0.30 eV (59%). A second check judged r²SCAN+rVV10's mean errors by pass marks that we fixed beforehand. Its measurements are mostly of small molecules, and its desorptions mostly of weakly bound ones, near 200 K. The 55 free-energy barriers to desorption from metals were 22% off, mostly too high, which passes, but is no better than guessing one value for all (rev-vdW-DF2 was 30% off, mostly too low, and misses). Without Au and Ag r²SCAN+rVV10's error is 32%, which would miss. The 31 on bare oxides and graphite were 18% off, which passes (rev-vdW-DF2 was 29% off, and misses). The 20 prefactors of desorption were 1.5 decades off, mostly too high, which only just passes, but is no better than guessing one value for all. The 16 free-energy barriers to a first reaction on metals were 26% off, mostly too low, which misses (rev-vdW-DF2 was 26% off, mostly too low, and misses). The 14 free-energy barriers to a layer's decomposition on metals were 51% off, mostly too high, which misses, and is no better than guessing one value for all (rev-vdW-DF2 was 50% off, and misses). The worst was four times too high, in a perfect layer that left its fragments no free site, and 3 more layers gave no value. The 10 chances that a precursor reacts at a collision were 4.2 decades off, too high in 8, which misses, and is no better than guessing one value for all (rev-vdW-DF2 was 4.0 decades off, too high in 8, and misses). About half of those references are our estimates from the dose that saturates a face, whereas the calculation is for its best site. The 12 chances that H₂ or CH₄ reacts at a collision with a metal were 1.6 decades off, too high in 12, which passes (rev-vdW-DF2 was 1.0 decades off, too high in 10, and passes). The 43 full layers' densities were 27% off, which misses. On metals the outcome was right for 42 of 43 molecules that react on heating, and 18 of 27 that leave whole, which misses. Another 5 of its slowest cases hadn't ended. No rate was checked for a precursor of Mo, Ru or Hf, on a native oxide, or for any precursor on a layer. The SiO₂ slab isn't in its lowest form. The values here count from the slab as it was prepared, unless they say otherwise.", "definitions": "Energies are electronic ones, in eV, with no zero-point term. A binding energy, a top and a reaction energy count from the surface and the molecule apart, and are negative where they lie lower. A reaction's top is its highest saddle, or what stands in for one, and its products may lie higher still. Its barrier is that top above the whole molecule's bound state, as it's given. No barrier was searched between that state and the gas or a path's start, so the desorption barrier is taken as the binding's size. A reaction's values are those of the site where its path was followed, and its product may lie lower at another. A table of the fastest reaction's rates takes each method's own fastest at each temperature. A star marks what is bound to the surface, and ·H a molecule or ligand that has taken up a hydrogen.", "rates": {"about": "Rates are by transition-state theory, from each named method's energies on r²SCAN+rVV10's structures, with a value for each temperature. The spread is the range of the methods' logarithms. rev-vdW-DF2 and optB88-vdW are close kin, so their agreement shows little. Gases are ideal, with their translation, rigid rotation, symmetry number and spin. Calculated vibrations are r²SCAN+rVV10's harmonic ones, of the whole molecule and of the surface's light atoms that it engages. A small imaginary one counts as real, and any under 50 cm⁻¹ is raised to that. Estimated vibrations come from a rule of ours, which turns a gas's rigid motions into soft vibrations and is fitted to calculated ones, so their prefactors are only typical ones. On 919 calculated states, most of them outside that fit, it misses the free energy's thermal part by 12% on average (about 13-fold in a rate at 280 °C), and by far more with bulky ligands, so it's shifted to match a like calculated state where there is one. Every site is taken to cover 0.2 nm², to match the calculated one, to ignore its neighbours and to trap each molecule that strikes it while it's empty. Desorption follows from that by detailed balance. “At once” marks a constant over kT/h, about 10¹³ s⁻¹, where this theory fails and no spread is given. A reaction's rate is how fast an unreacted site is converted for good, if that were its only reaction. A product can fall back until its by-product leaves, or until a further step uses it up, which is assumed to take a second. Only the time that a site spends unreacted is counted, so a rate can exceed that step's. An H atom that splits off an arriving molecule on a metal is assumed not to return. The rate includes the wait for a molecule, so it can't exceed the collisions, and methods that all reach that limit may still differ on the barrier. Tunnelling, other conformers and a weakly bound molecule's free gliding are left out, so the spread isn't the whole error. These are single steps on an ideal face, and not rates of growth.", "celsius": [150, 250, 350], "pressures_Pa": {"precursor": 10}}, "surfaces": {"TiN(100)": {"is": "bare TiN(100)", "work_function_eV": {"r²SCAN+rVV10": 2.79}}, "SiO₂": {"is": "amorphous SiO₂ with 4.1 OH per nm²", "note": "This is one patch of 1.5 nm² of one glass, whose sites differ from each other and from other patches'. It has strained small rings, and hollows about 5 Å deep.", "slab's_band_edges_from_the_vacuum_eV": {"r²SCAN+rVV10": {"highest_filled": -8.15, "lowest_empty": -1.93}, "HSE06-D3(BJ)": {"highest_filled": -9.09, "lowest_empty": -1.75}}}}, "precursor_on_the_clean_surfaces": {"TiN(100)": {"cell": "1.16 nm², 104 atoms before the gas, 3×3 k-points and 510 eV", "whole_molecule": {"held_by": "1 bond between its Ga and the face's N and 1 bond between its C and the face's Ti", "shortest_distances_Å": {"its Ga to the face's N": 2.07, "its C to the face's Ti": 2.66}, "its_most_stretched_bond": "Ga–C, by 3%", "bader_charge_of_the_bound_molecule_e": -0.15, "binding_energy_eV": {"r²SCAN+rVV10": -1.57, "rev-vdW-DF2": -1.22, "optB88-vdW": -1.33, "spread": "0.35 eV (22%)"}, "vibrations": "calculated", "desorption": {"log10_prefactor_per_second_at_250_C": 18.9, "log10_rate_constant_per_second": {"r²SCAN+rVV10": [1.3, 4.7, 7.0], "rev-vdW-DF2": [5.6, 8.2, 9.9], "optB88-vdW": [4.2, 7.1, 8.9], "spread": [4.3, 3.5, 2.9]}}}, "fastest_reaction_by_r²SCAN+rVV10_at_250_C": {"equation": "GaMe₃ → C₃H₈Ga* + H*, by C–H scission, on the face's metal atoms", "doubts": ["Some of these results are doubtful; see the notes after them."], "sort": "scission of one of its C–H bonds on the face's metal atoms", "lengths_at_its_top_Å": {"C–H, parting": 1.76}, "bader_charge_of_the_gas's_atoms_at_its_end_e": -1.04, "barrier_eV": {"r²SCAN+rVV10": 1.85, "rev-vdW-DF2": 1.84, "optB88-vdW": 1.83, "spread": "0.02 eV (1%)"}, "top_eV": {"r²SCAN+rVV10": 0.28, "rev-vdW-DF2": 0.63, "optB88-vdW": 0.51, "spread": "0.35 eV (125%)"}, "reaction_energy_eV": {"r²SCAN+rVV10": -0.57, "rev-vdW-DF2": -0.05, "optB88-vdW": -0.27, "spread": "0.52 eV (91%)"}, "vibrations": "calculated", "log10_prefactor_per_second_at_250_C": 12.8, "notes_on_the_results": {"doubts": ["By r²SCAN+rVV10 at 250 °C its H could return within a second, so its rate holds only if that H is carried off."]}}, "log10_rate_of_the_fastest_reaction_per_site_per_second": {"r²SCAN+rVV10": [-6.9, -4.1, -3.6], "rev-vdW-DF2": [-8.6, -7.3, -6.5], "optB88-vdW": [-6.6, -6.2, -5.5], "spread": [2.0, 3.2, 2.9]}, "other_reactions": [{"equation": "GaMe₃ → C₃H₈Ga* + H*, by C–H scission, with the H going to the face's N", "r²SCAN+rVV10": {"top_eV": -0.21, "reaction_energy_eV": -0.26}, "notes_on_the_results": {"doubts": ["At 250 °C its product mostly falls back."]}}, {"equation": "GaMe₃ → GaMe₂* + Me*", "doubts": ["Some of these results are doubtful; see the notes after them."], "r²SCAN+rVV10": {"top_eV": -0.2, "reaction_energy_eV": -0.92}, "notes_on_the_results": {"doubts": ["At 250 °C its product mostly falls back.", "Its saddle is very loose, or another motion's."]}}]}, "SiO₂": {"cell": "1.45 nm², 101 atoms before the gas, 1×1 k-points and 540 eV", "whole_molecule": {"held_by": "1 bond between its Ga and the face's O", "shortest_distances_Å": {"its Ga to the face's O": 2.28}, "bader_charge_of_the_bound_molecule_e": 0.02, "binding_energy_eV": {"r²SCAN+rVV10": -0.8, "rev-vdW-DF2": -0.57, "optB88-vdW": -0.76, "HSE06-D3(BJ)": -0.73, "ωB97M-V": -0.8, "spread": "0.23 eV (29%)"}, "vibrations": "calculated", "desorption": {"log10_prefactor_per_second_at_250_C": 17.9, "log10_rate_constant_per_second": {"r²SCAN+rVV10": [9.7, 11.3, 12.3], "rev-vdW-DF2": [12.5, "at once", "at once"], "optB88-vdW": [10.2, 11.7, 12.7], "HSE06-D3(BJ)": [10.6, 12.0, 12.9], "ωB97M-V": [9.8, 11.4, 12.4], "spread": [2.8, null, null]}}}, "fastest_reaction_by_r²SCAN+rVV10_at_250_C": {"equation": "O–H* + GaMe₃ → O–GaMe₂* + CH₄", "sort": "exchange of its Me with the face's O–H", "lengths_at_its_top_Å": {"O–H, parting": 1.23, "Ga–C, parting": 2.15, "H–C, forming": 1.41, "Ga–O, forming": 3.04}, "barrier_eV": {"r²SCAN+rVV10": 0.38, "rev-vdW-DF2": 0.25, "optB88-vdW": 0.28, "HSE06-D3(BJ)": 0.36, "ωB97M-V": 0.58, "spread": "0.33 eV (87%)"}, "top_eV": {"r²SCAN+rVV10": -0.43, "rev-vdW-DF2": -0.33, "optB88-vdW": -0.48, "HSE06-D3(BJ)": -0.37, "ωB97M-V": -0.22, "spread": "0.26 eV (60%)"}, "reaction_energy_with_the_by_product_in_the_gas_eV": {"r²SCAN+rVV10": -1.68, "rev-vdW-DF2": -1.6, "optB88-vdW": -1.73, "HSE06-D3(BJ)": -1.64, "ωB97M-V": -1.62, "spread": "0.13 eV (8%)"}, "desorption_barrier_of_the_by_product_eV": {"r²SCAN+rVV10": 0.11, "rev-vdW-DF2": 0.07, "optB88-vdW": 0.12, "HSE06-D3(BJ)": 0.09, "ωB97M-V": 0.11, "spread": "0.05 eV (45%)"}, "vibrations": "calculated", "log10_prefactor_per_second_at_250_C": 12.7}, "log10_rate_of_the_fastest_reaction_per_site_per_second": {"r²SCAN+rVV10": [4.0, 3.2, 2.5], "rev-vdW-DF2": [3.0, 2.2, 1.7], "optB88-vdW": [4.3, 3.6, 2.9], "HSE06-D3(BJ)": [3.6, 2.7, 2.1], "ωB97M-V": [1.7, 1.2, 0.8], "spread": [2.6, 2.4, 2.1]}}}, "comparison": {"about": "These are calculated steps on ideal slabs, and no forecast of whether or where a film grows, even where the methods agree. A rule that we built on such steps called 22 of 50 published cases of selective deposition rightly (44%), where always saying “no selectivity” gets 25. What follows comes from the same states as the rates above. The precursor's uptake is how often an empty site gains it for at least a second. Where the bound molecule stays that long, every collision is assumed to count, less any that a calculated saddle before that state turns back. Otherwise it's the collisions times the chance of its likeliest reaction that leaves its central atom there. It has a range where a product can fall back or carry that atom off, or where the whole molecule, if it ignored its neighbours, would fill most sites but leaves within a second, as the further step that uses that state up takes a second or no time. Where r²SCAN+rVV10 has a by-product leave within that second, its calculated exit is the further step, and gives no range.", "log10_of_the_precursor's_uptake_on_TiN(100)_over_that_on_SiO₂": {"r²SCAN+rVV10": ["-7.8 to 0.4", "-7.2 to -2.6", "-6.2 to -2.3"], "rev-vdW-DF2": ["-11.6 to -5.6", "-9.6 to -4.7", "-8.2 to -4.0"], "optB88-vdW": ["-10.4 to 0.1", "-9.8 to -5.0", "-8.4 to -4.3"], "spread": [6.0, 2.6, 2.2]}, "at_250_C": "By r²SCAN+rVV10, on TiN(100) the precursor is taken up by reacting (GaMe₃ → C₃H₈Ga* + H*, by C–H scission, on the face's metal atoms), at about 10^-4 s⁻¹, or at about 10^1 s⁻¹ if the product of another path (GaMe₃ → C₃H₈Ga* + H*, by C–H scission, with the H going to the face's N), which can fall back, is used up at once. On TiN(100) that holds only if the H that it loses doesn't return. On SiO₂ the precursor is taken up by reacting (O–H* + GaMe₃ → O–GaMe₂* + CH₄), at about 10^3 s⁻¹. Its calculated uptake is at least tenfold faster on SiO₂ by all 3 methods."}, "run_times": {"about": "Measured hours of all the calculations that this pair draws on, most of which other records share. A card is a GPU.", "programs": ["dft", "dft", "PET-MAD-S 1.6.0", "simple-dftd3 1.7"], "r²SCAN+rVV10": {"core_hours": 363.23}, "rev-vdW-DF2": {"core_hours": 36.76}, "optB88-vdW": {"core_hours": 25.69}, "HSE06-D3(BJ)": {"core_hours": 7.14}, "ωB97M-V": {"core_hours": 45.11, "card_hours": 0.01}, "searches, and other runs": {"core_hours": 111.99, "card_hours": 0.04}}}